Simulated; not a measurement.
{"formula": "Ti6RhSe2", "space_group": "P-62m", "property": "orbital make-up of the electronic states", "method": {"name": "r²SCAN, with Löwdin's projections of the states", "program": "our DFT code", "known_error": "In our tests on 61 crystals, our DFT code and VASP agreed within 0.05 eV on a centre and 1 point on a share nine times in ten, but another choice of orbitals often changes a share by 10 to 60% of itself, and typically moves a centre by 0.1 eV, or by 0.3 for an early metal's d and 0.7 for a metal's p."}, "notes": ["Our DFT code projects the states on free atoms' orbitals, made orthogonal by Löwdin's method, and our own script averages over energy, so counts and shares are approximate.", "A shell's centre is the mean energy of the middle 80% of its filled states, over all its element's atoms, and its marks are the means around their 10% and 90% points. Its count includes its share of the bonds, so a formally empty shell has one too.", "Energies are from the Fermi level, and states are counted down to −12 eV, or −17 for Ti 3d and Se 4p. A shell may have gaps between its marks, so its centre is a mean and needn't be a level. Weight in a distant band can pull a mark far out, and the centre too.", "Densities of states are of both spins, and are converged to about 5%, except beside narrow peaks and in dips. Those at the Fermi level are averaged over about 0.1 eV, so beside a steep edge they take in its tail.", "The rest of the states lies in shells that aren't named, such as most elements' outer s, or in no orbital, as between the atoms. Most metals' empty p shells aren't projected on, so their neighbours' counts and shares take in part of that weight.", "These states are calculated without spin–orbit coupling, which would split Se 4p."], "structure": {"cell": {"a": 7.002, "c": 3.402}, "sites": [["Ti", "3f", 0.4163, 0, 0], ["Ti", "3g", 0.7416, 0, 0.5], ["Rh", "1a", 0, 0, 0], ["Se", "2d", "1/3", "2/3", 0.5]], "relaxed_in": "r²SCAN", "starting_structure": "a calculated one from the Alexandria database"}, "values": {"filled_shells": {"Ti 3d": {"electrons_per_atom": 3.0, "centre_eV": -1.67, "lower_mark_eV": -5.2, "upper_mark_eV": -0.3}, "Rh 4d": {"electrons_per_atom": 8.2, "centre_eV": -3.68, "lower_mark_eV": -4.3, "upper_mark_eV": -2.3}, "Se 4p": {"electrons_per_atom": 4.5, "centre_eV": -5.86, "lower_mark_eV": -7.1, "upper_mark_eV": -3.7}}, "states_at_the_fermi_level_per_eV_per_atom": 0.59, "mean_states_per_eV_per_atom_in_ranges_from_the_fermi_level": {"−1.5 to 0 eV": 1.0, "−0.3 to 0 eV": 0.82, "0 to 0.3 eV": 0.51, "0 to 1.5 eV": 0.99}, "shares_at_the_fermi_level_percent": {"Ti 3d": 86, "Rh 4d": 5, "Se 4p": 1, "the rest": 8}, "states_at_the_fermi_level_per_eV_per_atom_of_its_element": {"Ti 3d": 0.76, "Rh 4d": 0.25, "Se 4p": 0.033}}, "ground_state": {"method": "r²SCAN", "program": "our DFT code", "energy_above_hull_meV_per_atom": 71, "magnetic_order": "none"}, "notes_on_the_results": {"notes": ["Within 1.5 eV of the Fermi level the density of states, per eV and atom and averaged over about 0.1 eV, is highest (1.61) at +1.30 eV. Within 1.5 eV of the Fermi level it is lowest (0.50) at +0.25 eV."]}, "run_times": {"this_property": ["Our DFT code, r²SCAN single point with density of states (9 atoms, 360 k-points, 2,299-point k-mesh for the density of states): 94 s on 4 vCPUs (Intel Xeon)."]}}